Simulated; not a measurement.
{"material": "amorphous SiO₂/largely crystalline HfO₂ with an oxide layer of 75% Li and 25% Ta", "family": "dipole layers between amorphous silica and largely crystalline hafnia", "design": {"dopant": "Ta", "codopant": "Li", "share": 75}, "added_cations_1e14_per_cm2": {"Li": 5.44, "Ta": 1.81}, "method": "Learned potentials made this structure. NEP89 quenched the two films, and PET-MAD relaxed them, and then, with every mass set to 25 u, melted the middle of the stack at 5000 K, held it at 3200 K for 4.5 ps, cooled it to 1400 K in 9 ps and then to 100 K, and relaxed it. r²SCAN at 500 eV (PAW, Γ point, dipole correction) then relaxed it for up to 12 steps, towards 0.12 eV/Å. Atoms tagged 0 stayed where the potentials put them, and those tagged 2 moved as one body. The undoped stacks' and crystalline oxides' values were calculated beforehand in the DFT code, with the same PAW files. A threshold shift is the vacuum step of a blank, which is the same stack with a layer of HfO₂, less this stack's.", "check_against_measurements": "This method missed its check: for six elements, differences between mean shifts were 0.32 V off, where 0.25 was allowed and predicting no change gives 0.44. That supports a large change's direction, and not its size. The other quantities are unchecked. No measured shift was compared for Li.", "limits": "There is no silicon channel, gate metal or fixed charge, and the layer was put at the interface by hand. The potentials have no explicit long-range electrostatics. PET-MAD's energies favour large dipoles more than r²SCAN's do, so it probably exaggerates differences between layers. The slab's free faces can set its gap. The melt's height is fixed by an assumed volume for each oxide, which the added thickness mostly repeats.", "note": "This is one small glass. Its step scatters from glass to glass by 0.6 to 1.2 V, depending on the layer, so only the mean of many is a prediction. A state's shares are as the DFT code divides it among the atoms, and another division would give other shares.", "zero_of_the_shifts": "The blank only adds HfO₂ to HfO₂, which should shift nothing, yet its vacuum step lies 0.26 ± 0.05 V from that of the stack with no layer, for an unknown cause. So the zero of these shifts is unsure by about that much, and those from the blank were mostly more negative than the measured ones.", "threshold_shift_of_all_cells_V": {"mean": -0.899, "standard_error": 0.077, "cells": 127, "mean_from_the_stack_with_no_layer": -0.644}, "r2SCAN": {"vacuum_step_hafnia_less_silica_eV": 0.411, "slab_gap_eV": 3.7, "highest_filled_state_shares": {"O": 0.95, "Si": 0.01, "Hf": 0.04, "Li": 0.0, "Ta": 0.0}, "lowest_empty_state_shares": {"O": 0.43, "Si": 0.03, "Hf": 0.05, "Li": 0.02, "Ta": 0.47}, "threshold_shift_V": -1.327, "largest_force_left_eV_per_angstrom": 0.448, "dopants": {"Li": {"effective_coordination_number": 3.35, "oxygen_bond_angstrom": 1.987, "share_of_its_oxygens_on_Si": 0.67, "share_of_its_oxygens_on_Hf": 0.38}, "Ta": {"effective_coordination_number": 4.77, "oxygen_bond_angstrom": 1.909, "share_of_its_oxygens_on_Si": 0.12, "share_of_its_oxygens_on_Hf": 0.62}}, "Si_O_Si_bridges": 43, "oxygens_on_one_Si": 10, "O_O_bonds": 0}, "structure_from_the_learned_potentials": {"cell_angstrom": [10.5, 10.5, 29.0], "elements": "O O O O O O O O O O Si O O Si O Si O Si Si Si O O Si O Si Si O O O O O O O O O Si Si Si Si O O O O Si Si Si Si O O O O O O Si O Si Si Si O Si Si O O O Si O O O O O O O O O Hf O O Hf O O O O Hf Hf O Hf Hf O O O O O O O Hf Hf Hf O O O Hf O O O O Hf O O O O O Hf Hf O O O O Hf O O O Hf Hf O O Hf Hf O O O Hf O Hf O O Hf Hf O Hf O Hf O O O Li O Li O Ta Li Li O O Li O Li O O Ta O", "tags": "1111110101100110011011001100011111101000000011001010110101000101010000002122121222221111211211111221122111122212122222112121221122222111112122111111111111111111", "positions_angstrom": [[2.954, 8.225, 12.383], [3.167, 5.588, 14.866], [9.382, 10.473, 11.242], [1.369, 0.444, 10.368], [9.908, 5.453, 11.608], [0.455, 4.209, 13.66], [4.453, 9.65, 7.19], [7.678, 3.989, 13.924], [8.537, 1.467, 6.741], [7.919, 6.898, 10.647], [1.528, 8.208, 13.077], [7.376, 3.233, 5.428], [0.946, 4.693, 7.43], [3.267, 2.176, 12.922], [5.768, 0.155, 11.071], [6.876, 3.673, 9.351], [5.668, 2.308, 6.953], [5.862, 0.552, 12.724], [1.515, 2.045, 10.646], [7.638, 4.477, 6.469], [7.738, 4.4, 10.482], [6.992, 2.098, 9.813], [7.037, 1.801, 6.213], [3.736, 7.984, 9.249], [0.342, 2.687, 13.184], [10.409, 10.287, 9.97], [4.227, 7.091, 6.842], [0.634, 2.072, 7.021], [2.06, 8.692, 7.323], [9.429, 2.07, 13.61], [4.051, 5.805, 10.852], [1.21, 6.582, 13.245], [7.01, 1.736, 12.661], [0.255, 2.559, 11.53], [7.916, 8.714, 12.322], [10.15, 5.696, 7.454], [9.344, 9.414, 12.56], [1.544, 3.213, 7.759], [5.978, 0.838, 9.6], [6.539, 0.26, 5.836], [0.088, 8.867, 9.155], [5.784, 6.479, 8.818], [7.687, 3.846, 7.967], [4.573, 2.698, 8.079], [6.979, 7.53, 11.795], [4.753, 6.934, 10.018], [0.469, 8.68, 7.573], [9.09, 5.178, 6.328], [5.611, 7.957, 11.004], [5.279, 3.87, 8.994], [6.214, 9.961, 13.84], [10.352, 9.984, 6.798], [2.964, 2.436, 11.298], [7.85, 2.424, 13.963], [9.738, 0.863, 8.928], [10.38, 5.662, 13.182], [5.798, 6.813, 7.211], [8.851, 5.63, 10.418], [4.536, 1.378, 9.035], [9.944, 0.983, 7.328], [3.575, 8.362, 7.66], [1.449, 9.104, 14.389], [6.461, 5.6, 6.382], [1.76, 1.926, 13.465], [6.073, 9.755, 7.053], [4.289, 0.939, 12.977], [9.519, 5.755, 8.947], [6.605, 8.215, 6.901], [3.15, 3.108, 7.418], [6.627, 10.364, 8.468], [1.504, 2.949, 9.347], [10.481, 7.232, 7.056], [4.647, 1.36, 21.755], [9.987, 0.175, 19.829], [1.145, 8.081, 23.144], [1.142, 9.335, 21.561], [0.609, 7.687, 19.235], [6.394, 5.497, 22.044], [6.849, 9.862, 17.255], [1.147, 6.61, 21.756], [6.393, 4.122, 23.514], [8.141, 9.337, 21.561], [9.895, 5.498, 22.044], [4.647, 2.83, 23.146], [3.072, 4.079, 16.908], [8.263, 0.384, 18.728], [7.729, 10.164, 15.526], [0.855, 5.277, 17.619], [8.144, 6.613, 21.754], [7.344, 1.591, 15.214], [2.874, 0.177, 19.978], [1.148, 4.084, 21.564], [2.872, 5.317, 19.866], [5.774, 8.036, 18.986], [1.276, 4.193, 19.354], [1.178, 9.524, 19.53], [0.344, 9.841, 15.884], [2.897, 1.682, 23.572], [2.894, 4.123, 23.522], [9.359, 8.332, 16.278], [10.113, 7.089, 17.718], [9.89, 1.684, 23.571], [2.897, 6.934, 23.572], [5.838, 4.717, 15.673], [3.936, 6.613, 17.424], [4.434, 6.574, 19.409], [9.202, 6.216, 14.108], [6.394, 9.374, 23.52], [8.145, 1.365, 21.746], [4.645, 6.612, 21.753], [6.282, 5.395, 19.824], [9.892, 0.247, 22.045], [2.59, 1.359, 17.156], [6.394, 6.931, 23.571], [9.895, 6.933, 23.57], [4.651, 9.336, 21.559], [4.642, 4.085, 21.563], [2.894, 0.248, 22.044], [3.284, 8.213, 19.418], [9.9, 4.927, 19.846], [1.144, 1.36, 21.761], [8.025, 4.385, 19.34], [4.646, 8.081, 23.144], [8.67, 8.608, 18.694], [2.895, 9.374, 23.513], [8.145, 2.831, 23.14], [4.662, 9.835, 19.337], [8.286, 5.96, 17.802], [8.145, 4.089, 21.558], [6.399, 1.68, 23.569], [8.144, 8.082, 23.145], [9.893, 4.125, 23.516], [6.397, 0.245, 22.044], [8.096, 2.513, 18.794], [0.19, 8.614, 12.161], [7.302, 5.85, 14.681], [7.233, 7.853, 17.672], [6.461, 0.214, 19.826], [1.145, 2.833, 23.148], [6.781, 7.592, 15.638], [2.896, 5.495, 22.049], [9.89, 9.375, 23.516], [1.465, 9.942, 17.585], [1.709, 2.468, 18.613], [5.523, 8.282, 14.376], [1.233, 1.147, 15.806], [3.941, 4.06, 10.725], [3.998, 10.415, 17.58], [4.224, 3.872, 15.371], [3.229, 6.276, 12.622], [8.523, 1.782, 11.257], [4.07, 2.076, 15.801], [3.973, 3.522, 13.426], [3.967, 9.198, 11.28], [1.37, 7.496, 16.501], [2.956, 8.672, 17.394], [6.472, 6.634, 13.043], [9.168, 0.368, 16.806], [2.438, 5.936, 16.568], [9.308, 9.96, 14.07]]}, "structure_after_r2SCAN": {"cell_angstrom": [10.5, 10.5, 29.0], "elements": "O O O O O O O O O O Si O O Si O Si O Si Si Si O O Si O Si Si O O O O O O O O O Si Si Si Si O O O O Si Si Si Si O O O O O O Si O Si Si Si O Si Si O O O Si O O O O O O O O O Hf O O Hf O O O O Hf Hf O Hf Hf O O O O O O O Hf Hf Hf O O O Hf O O O O Hf O O O O O Hf Hf O O O O Hf O O O Hf Hf O O Hf Hf O O O Hf O Hf O O Hf Hf O Hf O Hf O O O Li O Li O Ta Li Li O O Li O Li O O Ta O", "tags": "1111110101100110011011001100011111101000000011001010110101000101010000002122121222221111211211111221122111122212122222112121221122222111112122111111111111111111", "positions_angstrom": [[2.887, 8.311, 12.192], [3.109, 5.842, 14.567], [9.262, 10.563, 11.153], [1.332, 0.457, 10.388], [9.899, 5.488, 11.614], [0.555, 4.3, 13.622], [4.453, 9.65, 7.19], [7.581, 3.975, 14.097], [8.537, 1.467, 6.741], [7.866, 6.852, 10.64], [1.469, 8.396, 12.892], [7.376, 3.233, 5.428], [0.946, 4.693, 7.43], [3.289, 2.251, 12.927], [5.725, 0.167, 11.065], [6.876, 3.673, 9.351], [5.668, 2.308, 6.953], [5.867, 0.584, 12.714], [1.516, 2.059, 10.664], [7.638, 4.477, 6.469], [7.776, 4.363, 10.479], [6.99, 2.096, 9.796], [7.037, 1.801, 6.213], [3.736, 7.984, 9.249], [0.352, 2.752, 13.21], [10.386, 10.289, 9.98], [4.227, 7.091, 6.842], [0.634, 2.072, 7.021], [2.06, 8.692, 7.323], [9.388, 2.218, 13.586], [4.005, 5.81, 10.824], [1.113, 6.786, 13.182], [7.01, 1.769, 12.638], [0.26, 2.607, 11.542], [7.917, 8.695, 12.258], [10.15, 5.696, 7.454], [9.27, 9.508, 12.436], [1.544, 3.213, 7.759], [5.978, 0.838, 9.6], [6.539, 0.26, 5.836], [0.088, 8.867, 9.155], [5.784, 6.479, 8.818], [7.687, 3.846, 7.967], [4.573, 2.698, 8.079], [6.971, 7.478, 11.834], [4.748, 6.931, 10.021], [0.469, 8.68, 7.573], [9.09, 5.178, 6.328], [5.599, 7.919, 11.038], [5.279, 3.87, 8.994], [6.171, 9.878, 13.719], [10.352, 9.984, 6.798], [2.992, 2.386, 11.274], [7.793, 2.407, 14.017], [9.738, 0.863, 8.928], [10.39, 5.727, 13.173], [5.798, 6.813, 7.211], [8.846, 5.626, 10.418], [4.536, 1.378, 9.035], [9.944, 0.983, 7.328], [3.575, 8.362, 7.66], [1.411, 9.443, 14.091], [6.461, 5.6, 6.382], [1.778, 1.983, 13.41], [6.073, 9.755, 7.053], [4.347, 1.059, 13.053], [9.519, 5.755, 8.947], [6.605, 8.215, 6.901], [3.15, 3.108, 7.418], [6.627, 10.364, 8.468], [1.504, 2.949, 9.347], [10.481, 7.232, 7.056], [4.377, 1.843, 21.322], [9.705, 0.438, 19.396], [0.874, 8.564, 22.712], [0.872, 9.818, 21.129], [0.468, 7.969, 18.692], [6.123, 5.98, 21.612], [6.866, 9.852, 17.277], [0.877, 7.093, 21.324], [6.123, 4.605, 23.082], [7.87, 9.82, 21.129], [9.624, 5.982, 21.612], [4.376, 3.313, 22.714], [3.086, 4.594, 16.764], [8.038, 0.852, 18.365], [7.61, 9.916, 15.435], [0.73, 5.548, 17.128], [7.874, 7.096, 21.322], [7.231, 1.446, 15.14], [2.62, 0.65, 19.508], [0.877, 4.567, 21.132], [2.583, 5.775, 19.465], [5.461, 8.505, 18.942], [1.045, 4.592, 18.948], [1.001, 9.762, 19.122], [0.197, 10.127, 15.572], [2.626, 2.165, 23.139], [2.624, 4.606, 23.09], [9.211, 8.581, 15.975], [9.874, 7.212, 17.305], [9.619, 2.166, 23.139], [2.626, 7.417, 23.14], [5.71, 4.864, 15.647], [3.778, 7.197, 17.018], [4.069, 7.074, 19.037], [9.242, 6.19, 14.18], [6.124, 9.857, 23.087], [7.874, 1.848, 21.313], [4.374, 7.095, 21.32], [6.123, 5.996, 19.114], [9.622, 0.73, 21.613], [2.322, 1.616, 16.934], [6.123, 7.414, 23.139], [9.624, 7.416, 23.138], [4.38, 9.819, 21.127], [4.371, 4.568, 21.131], [2.624, 0.731, 21.612], [2.94, 8.674, 19.079], [9.644, 5.362, 19.289], [0.873, 1.843, 21.329], [7.798, 4.758, 18.83], [4.376, 8.564, 22.712], [8.451, 7.92, 18.554], [2.624, 9.857, 23.081], [7.874, 3.314, 22.708], [4.458, 10.308, 18.972], [8.031, 5.851, 16.971], [7.874, 4.572, 21.126], [6.129, 2.163, 23.136], [7.873, 8.565, 22.713], [9.622, 4.608, 23.083], [6.126, 0.728, 21.611], [7.899, 2.9, 18.348], [0.133, 8.754, 11.959], [7.397, 5.838, 14.913], [6.817, 7.773, 17.674], [6.179, 0.776, 19.437], [0.874, 3.316, 22.716], [6.665, 7.776, 15.582], [2.625, 5.978, 21.616], [9.619, 9.858, 23.084], [1.371, 10.236, 17.222], [1.468, 2.868, 18.27], [5.513, 8.134, 14.146], [0.902, 1.505, 15.605], [4.056, 4.094, 11.23], [3.883, 10.746, 17.157], [4.074, 4.189, 15.199], [3.12, 6.418, 12.478], [8.579, 1.913, 11.327], [3.656, 2.41, 15.532], [3.942, 3.708, 13.21], [4.036, 9.259, 11.194], [1.202, 7.833, 16.09], [2.883, 9.078, 16.923], [6.54, 6.639, 13.132], [9.038, 0.48, 16.625], [2.299, 6.339, 16.218], [9.231, 10.134, 13.898]]}, "run_times": ["melt and quench of 2 cells with the learned potential PET-MAD, 64 runs (160 atoms): 2,686 to 5,239 s each on 4 vCPUs (AMD EPYC, Intel Xeon).", "r²SCAN relaxation, 127 runs (160 atoms): 99 to 911 s each on 16 vCPUs (AMD EPYC, Intel Xeon).", "HSE06 single point, 3 runs (160 atoms): 622 to 738 s each on 16 vCPUs (Intel Xeon)."]}